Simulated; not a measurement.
{"material": "HfO2 with Sn on 6.25% of the cation sites, as a (001) film at -2% biaxial strain", "wanted": "its permittivity, stiffness and piezoelectric constants", "series": ["HfO2 with 2 X on cation sites, in a cell of 32 formula units, as a (001) film at -2% strain: the element X changes", "Fluorite oxides with 2 Sn on cation sites, in a cell of 32 formula units, as a (001) film at -2% strain: the host changes", "HfO2 with 2 Sn on cation sites, in a cell of 32 formula units, as a (001) film: the strain changes"], "method": "Plane-wave PAW DFT in our DFT code, at 0 K, in a neutral periodic cell of 32 formula units, Hf30Sn2O64, with a smooth cutoff centred at 570 eV (510 in HSE06). Structures were searched with the learned potential PET-MAD, and relaxed on the forces of r²SCAN+rVV10. The cations are in one fixed quasi-random arrangement. The search for the tetragonal phase leans against forms in which Hf and Zr lose their eighth bond, so such a form can lie lower. The film is a bulk cell with no surfaces, whose plane is held at this strain from the same composition's stress-free polar phase (positive is tensile). It can stretch and shear out of that plane. The other phases are clamped to that plane, each in the lowest of the orientations that fit it best. One that wasn't found may last in an orientation that fits less well. Values in r²SCAN, PBEsol and LDA are each relaxed again in that functional, on its own lattice. Gaps are between the last filled and the first empty level on four k-points that include Γ, after a search for lower electronic states, and HSE06's are on the r²SCAN+rVV10 structures. Optical permittivities and Born charges are by perturbation theory, on k-points that our DFT code refines. The ions' harmonic response, the stiffness and the Berry phases are by finite differences on the k-point (¼, ¼, ¼).", "definitions": "Permittivities are relative and at fixed strain, stiffnesses are at fixed field, and piezoelectric constants are the proper ones. All are those of one domain, with no part from moving walls, hopping defects or a change of phase. Axes 1, 2 and 3 are x, y and z, which lie along or near each cell's a, b and c. In the polar phase a is the long axis, and c points along the polarisation as counted from the fluorite structure. The tetragonal phase has a cell like the fluorite's, and its fourfold axis is that of its largest shift, which is usually a. d33f is along the normal of the film, with the plane across it clamped. A mean is a third of the trace. Stiffnesses are the slopes of the stress in the strained state, and C13 is that of σ3. The effective polar frequency is that at which one vibration with all the Born charges' strength would give the ions' part of the permittivity. The shifts are means along axis 3, for a field or a strain along it, and linearity is tested only there. Coordinations are Hoppe's effective ones.", "known_errors": ["Mean errors of r²SCAN+rVV10 against measurements at room temperature, with marks that were set beforehand: monoclinic and polar fluorites' static permittivity, 17% on 4 values (mark 25%); bulk yttria-stabilised zirconia's static permittivity, 21% on 4 values (mark 20%) and 44% on 1 change with doping, which misses; doped tetragonal and cubic films' static permittivity, 41% on 6 values (mark 25%), which misses; yttria-stabilised zirconia's optical permittivity, 9% on 1 value (mark 10%).", "For HfO2 and its alloys alone, the sizes were off by these amounts: static permittivity −31 to +145% (8 values).", "For ZrO2 and its alloys alone, the sizes were off by these amounts: static permittivity −11 to +27% (6 values); optical permittivity +9% (1 value).", "Laboratories differ by up to about half on these permittivities. Stiffnesses, piezoelectric constants, strained films and uncompensated vacancies weren't checked against measurements.", "Against denser k-meshes, in one or two doped cells, the semilocal permittivities, stiffnesses and e33 moved by 0.2% at most, and the shears' e by under 2%, but the one k-point splits tetragonal HfO2's two equal principal values by up to 6%.", "In 16 polar cells VASP, along our DFT code's patterns of shifts, differed on average by 2.9% in the ions' part of ε33, 3.7% in e33 and 0.6% in C33.", "In 3 doped hafnias, the standard deviation between two or three quasi-random arrangements was 0 to 2% in the monoclinic phase's mean static permittivity, 1 to 5% in the polar one's, 18 to 39% in the tetragonal one's and 7 to 43% in e33.", "In 5 doped zirconias, the standard deviation between two or three quasi-random arrangements was 0 to 1% in the monoclinic phase's mean static permittivity, 1 to 10% in the polar one's, 2 to 7% in the tetragonal one's and 3 to 32% in e33."], "doubts": ["Some of these results are doubtful; see the notes after them."], "phases": {"polar orthorhombic (Pca2₁)": {"mean_static_permittivity": {"r²SCAN+rVV10": 19.3, "r²SCAN": 19.9, "PBEsol": 20.5, "LDA": 19.6}, "static_permittivity_normal_to_the_film": {"r²SCAN+rVV10": 20.5, "r²SCAN": 21.1, "PBEsol": 21.4, "LDA": 20.3}, "static_permittivity_11_22_33": {"r²SCAN+rVV10": [17.2, 20.2, 20.5], "r²SCAN": [17.7, 20.8, 21.1], "PBEsol": [18.3, 21.9, 21.4], "LDA": [17.6, 21.0, 20.3]}, "mean_optical_permittivity": {"r²SCAN+rVV10": 4.74, "r²SCAN": 4.71, "PBEsol": 5.15, "LDA": 5.17}, "e33_C_per_m2": {"r²SCAN+rVV10": -0.91, "r²SCAN": -0.8, "PBEsol": -0.85, "LDA": -1.0}, "e31_C_per_m2": {"r²SCAN+rVV10": -1.07, "r²SCAN": -1.28, "PBEsol": -1.07, "LDA": -0.9}, "e32_C_per_m2": {"r²SCAN+rVV10": -1.49, "r²SCAN": -1.48, "PBEsol": -1.44, "LDA": -1.42}, "e15_C_per_m2": {"r²SCAN+rVV10": -0.09, "r²SCAN": -0.14, "PBEsol": -0.07, "LDA": -0.02}, "e24_C_per_m2": {"r²SCAN+rVV10": 0.71, "r²SCAN": 0.7, "PBEsol": 0.75, "LDA": 0.78}, "d33f_pm_per_V": {"r²SCAN+rVV10": -2.09, "r²SCAN": -1.84, "PBEsol": -2.05, "LDA": -2.3}, "C11_C22_C33_GPa": {"r²SCAN+rVV10": [473, 426, 437], "r²SCAN": [455, 425, 437], "PBEsol": [449, 405, 418], "LDA": [483, 424, 436]}, "C23_C13_C12_GPa": {"r²SCAN+rVV10": [155, 142, 205], "r²SCAN": [153, 133, 195], "PBEsol": [150, 139, 197], "LDA": [161, 155, 216]}, "C44_C55_C66_GPa": {"r²SCAN+rVV10": [104, 108, 159], "r²SCAN": [102, 103, 154], "PBEsol": [95, 100, 149], "LDA": [100, 109, 159]}, "gap_eV": {"r²SCAN+rVV10": 4.62, "r²SCAN": 4.59, "PBEsol": 3.89, "LDA": 3.93, "HSE06": 5.73}, "lattice_constants_A": {"r²SCAN+rVV10": [5.13, 4.915, 5.111], "r²SCAN": [5.15, 4.927, 5.124], "PBEsol": [5.129, 4.917, 5.113], "LDA": [5.082, 4.878, 5.071]}, "what_explains_them_in_r²SCAN+rVV10": {"angles_deg": [90.2, 90.0, 90.0], "volume_per_cation_site_A3": 32.22, "density_g_per_cm3": 10.655, "by_element": {"Sn": {"coordination": 6.7, "bond_A": 2.105, "bader_charge_e": 2.62, "mean_born_charge_e": 4.57, "shift_against_O_pm_per_MV_per_cm": 0.65, "shift_against_O_pm_per_percent_of_strain": -0.97}, "Hf": {"coordination": 6.8, "bond_A": 2.116, "bader_charge_e": 2.73, "mean_born_charge_e": 5.2, "shift_against_O_pm_per_MV_per_cm": 0.62, "shift_against_O_pm_per_percent_of_strain": -0.77}, "O": {"coordination": 3.4, "bond_A": 2.113, "bader_charge_e": -1.36, "mean_born_charge_e": -2.58}}, "mean_stress_in_the_plane_GPa": -10.4, "anions'_mean_polar_shift_A": 0.297, "effective_polar_frequency_per_cm": 331, "ions'_part_of_the_permittivity_33": {"linear": 15.8, "between fields of ±1 MV/cm": 15.8}, "with_the_ions_clamped": {"e33_C_per_m2": 0.65, "C33_GPa": 469}, "ions'_part_of_e33_C_per_m2": {"linear": -1.56, "between strains of ±0.5%": -1.56}}}, "tetragonal (P4₂/nmc)": {"orientation": "It has its fourfold axis along the film's normal.", "mean_static_permittivity": {"r²SCAN+rVV10": 30.0, "r²SCAN": 32.1, "PBEsol": 31.3, "LDA": 30.8}, "static_permittivity_normal_to_the_film": {"r²SCAN+rVV10": 16.8, "r²SCAN": 17.0, "PBEsol": 18.0, "LDA": 17.8}, "static_permittivity's_principal_values": {"r²SCAN+rVV10": [16.8, 33.2, 40.1], "r²SCAN": [17.0, 33.0, 46.4], "PBEsol": [18.0, 33.6, 42.4], "LDA": [17.7, 36.2, 38.5]}, "mean_optical_permittivity": {"r²SCAN+rVV10": 4.67, "r²SCAN": 4.64, "PBEsol": 5.08, "LDA": 5.11}, "gap_eV": {"r²SCAN+rVV10": 4.94, "r²SCAN": 4.96, "PBEsol": 4.24, "LDA": 4.21, "HSE06": 6.07}, "lattice_constants_A": {"r²SCAN+rVV10": [5.13, 4.915, 5.252], "r²SCAN": [5.15, 4.927, 5.281], "PBEsol": [5.129, 4.917, 5.249], "LDA": [5.082, 4.878, 5.182]}, "share_of_Hf_and_Zr_with_eight_bonds_of_those_that_vacancies_allow": {"r²SCAN+rVV10": 0.4, "r²SCAN": 0.37, "PBEsol": 0.37, "LDA": 0.5}, "what_explains_them_in_r²SCAN+rVV10": {"angles_deg": [91.2, 92.4, 90.0], "volume_per_cation_site_A3": 33.07, "density_g_per_cm3": 10.381, "by_element": {"Sn": {"coordination": 5.8, "bond_A": 2.047, "bader_charge_e": 2.61, "mean_born_charge_e": 4.38, "shift_against_O_pm_per_MV_per_cm": 0.48}, "Hf": {"coordination": 6.4, "bond_A": 2.115, "bader_charge_e": 2.73, "mean_born_charge_e": 5.18, "shift_against_O_pm_per_MV_per_cm": 0.47}, "O": {"coordination": 3.2, "bond_A": 2.112, "bader_charge_e": -1.36, "mean_born_charge_e": -2.57}}, "mean_stress_in_the_plane_GPa": -5.1, "anions'_mean_tetragonal_shift_along_a_b_c_A": [0.01, 0.02, 0.32], "effective_polar_frequency_per_cm": 245, "ions'_part_of_the_permittivity_33": {"linear": 12.3, "between fields of ±1 MV/cm": 12.3}}}, "monoclinic (P2₁/c)": {"orientation": "It has its long axis (when stress-free) along the film's normal and its twofold axis in the film's plane.", "mean_static_permittivity": {"r²SCAN+rVV10": 16.5, "r²SCAN": 16.9, "PBEsol": 17.4, "LDA": 16.6}, "static_permittivity_normal_to_the_film": {"r²SCAN+rVV10": 14.4, "r²SCAN": 14.7, "PBEsol": 15.0, "LDA": 14.3}, "static_permittivity's_principal_values": {"r²SCAN+rVV10": [13.9, 17.3, 18.3], "r²SCAN": [14.1, 17.9, 18.7], "PBEsol": [14.5, 18.2, 19.3], "LDA": [14.0, 17.4, 18.6]}, "mean_optical_permittivity": {"r²SCAN+rVV10": 4.6, "r²SCAN": 4.57, "PBEsol": 4.99, "LDA": 5.01}, "gap_eV": {"r²SCAN+rVV10": 4.48, "r²SCAN": 4.45, "PBEsol": 3.77, "LDA": 3.79, "HSE06": 5.58}, "lattice_constants_A": {"r²SCAN+rVV10": [5.13, 4.915, 5.334], "r²SCAN": [5.15, 4.927, 5.365], "PBEsol": [5.129, 4.917, 5.349], "LDA": [5.082, 4.878, 5.296]}, "what_explains_them_in_r²SCAN+rVV10": {"angles_deg": [97.9, 90.0, 90.0], "volume_per_cation_site_A3": 33.31, "density_g_per_cm3": 10.307, "by_element": {"Sn": {"coordination": 6.4, "bond_A": 2.09, "bader_charge_e": 2.62, "mean_born_charge_e": 4.54, "shift_against_O_pm_per_MV_per_cm": 0.51}, "Hf": {"coordination": 6.7, "bond_A": 2.108, "bader_charge_e": 2.72, "mean_born_charge_e": 5.14, "shift_against_O_pm_per_MV_per_cm": 0.38}, "O": {"coordination": 3.4, "bond_A": 2.107, "bader_charge_e": -1.35, "mean_born_charge_e": -2.55}}, "mean_stress_in_the_plane_GPa": -9.7, "effective_polar_frequency_per_cm": 362, "ions'_part_of_the_permittivity_33": {"linear": 9.9, "between fields of ±1 MV/cm": 9.9}}}}, "changes": {"from": "HfO2 with Sn on 6.25% of the cation sites, as a (001) film at 0% biaxial strain", "the polar phase's static permittivity normal to the film": {"r²SCAN+rVV10": -1.3, "r²SCAN": -1.8, "PBEsol": -1.4, "LDA": -0.9, "methods_agree_on_the_sign": "yes"}, "the polar phase's e33, in C/m²": {"r²SCAN+rVV10": 0.7, "r²SCAN": 0.83, "PBEsol": 0.69, "LDA": 0.6, "methods_agree_on_the_sign": "yes"}, "the polar phase's d33 with its plane clamped, in pm/V": {"r²SCAN+rVV10": 1.94, "r²SCAN": 2.28, "PBEsol": 1.98, "LDA": 1.71, "methods_agree_on_the_sign": "yes"}, "the monoclinic phase's static permittivity normal to the film, with its long axis (when stress-free) along the film's normal and its twofold axis in the film's plane": {"r²SCAN+rVV10": -0.2, "r²SCAN": -0.2, "PBEsol": -0.2, "LDA": -0.2, "methods_agree_on_the_sign": "too close to tell"}}, "r²SCAN+rVV10_structure_of_the_polar_phase": {"cell_A": [[10.26, 0.0, 0.0], [0.0, 9.83, 0.0], [0.0, -0.033, 10.222]], "fractional_positions": {"Sn": "0.9819 0.9924 0.9956; 0.7679 0.4927 0.7455", "Hf": "0.9831 0.9902 0.5011; 0.0161 0.7595 0.7501; 0.0168 0.7601 0.2500; 0.9825 0.4891 0.0007; 0.9844 0.4906 0.4991; 0.0171 0.2610 0.7501; 0.0165 0.2583 0.2503; 0.7655 0.9900 0.7501; 0.7677 0.9898 0.2498; 0.7337 0.7584 0.0008; 0.7325 0.7608 0.4995; 0.7671 0.4900 0.2512; 0.7334 0.2603 0.0001; 0.7336 0.2591 0.4999; 0.4837 0.9894 0.0003; 0.4827 0.9911 0.5002; 0.5160 0.7589 0.7495; 0.5166 0.7596 0.2503; 0.4839 0.4897 0.0005; 0.4831 0.4907 0.5006; 0.5167 0.2599 0.7511; 0.5170 0.2595 0.2505; 0.2668 0.9905 0.7511; 0.2663 0.9900 0.2500; 0.2330 0.7592 0.0013; 0.2332 0.7601 0.5004; 0.2669 0.4906 0.7507; 0.2668 0.4899 0.2498; 0.2338 0.2586 0.9997; 0.2335 0.2598 0.5000", "O": "0.8707 0.8537 0.8764; 0.8793 0.8515 0.6256; 0.8697 0.8520 0.3752; 0.8811 0.8521 0.1249; 0.9351 0.5862 0.8160; 0.8139 0.5874 0.5627; 0.9367 0.5863 0.3161; 0.8139 0.5863 0.0676; 0.8693 0.3521 0.8750; 0.8793 0.3539 0.6259; 0.8703 0.3514 0.3755; 0.8803 0.3518 0.1257; 0.9362 0.0873 0.8128; 0.8131 0.0862 0.5663; 0.9362 0.0863 0.3177; 0.8150 0.0862 0.0657; 0.6198 0.8954 0.8749; 0.6291 0.8990 0.6249; 0.6196 0.8985 0.3750; 0.6307 0.8971 0.1252; 0.6863 0.6630 0.8153; 0.5638 0.6639 0.5662; 0.6859 0.6635 0.3160; 0.5641 0.6629 0.0668; 0.6195 0.3971 0.8761; 0.6313 0.3990 0.6278; 0.6199 0.3976 0.3765; 0.6304 0.3977 0.1262; 0.6853 0.1621 0.8169; 0.5635 0.1654 0.5658; 0.6866 0.1634 0.3157; 0.5652 0.1623 0.0670; 0.3688 0.8519 0.8753; 0.3799 0.8527 0.6253; 0.3696 0.8525 0.3754; 0.3808 0.8519 0.1253; 0.4356 0.5868 0.8170; 0.3140 0.5874 0.5672; 0.4360 0.5867 0.3170; 0.3139 0.5861 0.0669; 0.3697 0.3521 0.8753; 0.3807 0.3529 0.6255; 0.3697 0.3525 0.3753; 0.3808 0.3516 0.1252; 0.4363 0.0864 0.8171; 0.3136 0.0872 0.5674; 0.4360 0.0870 0.3170; 0.3149 0.0863 0.0665; 0.1186 0.8989 0.8778; 0.1298 0.8982 0.6266; 0.1197 0.8979 0.3763; 0.1310 0.8964 0.1262; 0.1851 0.6645 0.8162; 0.0639 0.6638 0.5663; 0.1862 0.6631 0.3167; 0.0642 0.6617 0.0666; 0.1203 0.3985 0.8754; 0.1305 0.3985 0.6249; 0.1200 0.3975 0.3747; 0.1302 0.3952 0.1250; 0.1860 0.1638 0.8160; 0.0630 0.1647 0.5656; 0.1861 0.1629 0.3168; 0.0647 0.1616 0.0658"}}, "notes_on_the_results": {"doubts": ["In every method the tetragonal cell has distorted with the cell's own period, and only 37 to 50% of the Hf and Zr that could have eight bonds keep them. That can halve its permittivity."]}, "run_times": ["one phase's search with PET-MAD, and its r²SCAN+rVV10 relaxations in our DFT code, 3 runs (96 atoms): 221 to 1,006 s each on 4 vCPUs (AMD EPYC).", "one phase's search with PET-MAD, and its r²SCAN+rVV10 relaxations in our DFT code, 3 runs (96 atoms): 183 to 696 s each on 8 vCPUs (AMD EPYC).", "one phase's r²SCAN+rVV10 relaxations in our DFT code as a clamped film, with starts and steps from PET-MAD, 3 runs (96 atoms): 281 to 422 s each on 8 vCPUs (Intel Xeon).", "r²SCAN+rVV10 relaxations and responses to fields and strains, for 3 phases, in our DFT code (96 atoms): 4,494 s on 16 vCPUs (AMD EPYC).", "the phases relaxed again in r²SCAN, in our DFT code, with steps from PET-MAD (96 atoms): 245 s on 8 vCPUs (Intel Xeon).", "r²SCAN relaxations and responses to fields and strains, for 3 phases, in our DFT code (96 atoms): 2,554 s on 16 vCPUs (AMD EPYC).", "the phases relaxed again in PBEsol, in our DFT code, with steps from PET-MAD (96 atoms): 284 s on 8 vCPUs (Intel Xeon).", "PBEsol relaxations and responses to fields and strains, for 3 phases, in our DFT code (96 atoms): 1,979 s on 16 vCPUs (AMD EPYC).", "the phases relaxed again in LDA, in our DFT code, with steps from PET-MAD (96 atoms): 187 s on 8 vCPUs (AMD EPYC).", "LDA relaxations and responses to fields and strains, for 3 phases, in our DFT code (96 atoms): 3,587 s on 16 vCPUs (Intel Xeon).", "HSE06 single points in our DFT code, with a search for lower electronic states (96 atoms): 31 s on one H100."]}